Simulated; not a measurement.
{"formula": "Cd3ZnTe4", "space_group": "I-42m", "property": "Seebeck coefficient against doping and temperature", "of": {"carriers": "holes"}, "method": {"name": "Boltzmann equation at a constant relaxation time, on HSE06's bands with spin–orbit coupling, as our own script fitted them to its levels and r²SCAN's", "program": "The DFT code and BoltzTraP2 26.3.1"}, "notes": ["BoltzTraP2 interpolated the bands from 126 k-points that symmetry leaves distinct, and misses further points near the edges by about 1 meV.", "Each mass is that of one parabolic band with as many holes and the same conductivity or Seebeck coefficient.", "The values without an axis are for grains of all orientations side by side.", "While one sign of carrier conducts, the coefficient depends on how the relaxation time changes with energy, and not on its length. The second set of values has scattering in proportion to the density of states, which in doped crystals missed measurements by more, nearly always falling short, and sometimes had the wrong sign.", "The highest power factor is sought among the dopings of 10¹⁷ to 10²¹ per cm³ that give the coefficient the carriers' own sign, and leave the Fermi level within 0.5 eV of the gap.", "Doping only moves the Fermi level in the static crystal's bands, which is crude at 10²¹ per cm³. Phonon drag and polarons are left out, and whether the crystal can be so doped or so heated isn't calculated.", "The remaining notes are on the crystal's structure and ground state.", "The gap in r²SCAN+rVV10 is typically 20 to 30% too narrow, by our tests.", "With spin–orbit coupling a gap in r²SCAN+rVV10 is usually too narrow, so it needn't be nearer the real one than the gap without."], "caution": "Some of these results are doubtful; see the notes after them.", "structure": {"cell": {"a": 6.409, "c": 12.79}, "sites": [["Cd", "2a", 0, 0, 0], ["Cd", "4d", 0, 0.5, 0.25], ["Zn", "2b", 0, 0, 0.5], ["Te", "8i", 0.2377, 0.2377, 0.3803]], "relaxed_in": "r²SCAN+rVV10", "starting_structure": "a calculated one from the Alexandria database"}, "values": {"net_doping_per_cm3": [1e+18, 1e+19, 1e+20, 1e+21], "seebeck_coefficient_microvolt_per_K": {"300 K": [463, 269, 105, 29], "600 K": [558, 361, 177, 59], "900 K": [616, 419, 229, 88]}, "seebeck_coefficient_with_scattering_by_density_of_states_microvolt_per_K": {"300 K": [394, 210, 68, 8], "600 K": [497, 302, 125, 21], "900 K": [552, 355, 169, 36]}, "seebeck_coefficient_by_axis_microvolt_per_K": {"a": {"300 K": [463, 270, 105, 29], "600 K": [558, 362, 177, 59], "900 K": [616, 419, 229, 87]}, "c": {"300 K": [463, 269, 104, 29], "600 K": [557, 360, 176, 60], "900 K": [616, 418, 228, 90]}}, "conductivity_over_relaxation_time_1e18_per_ohm_m_s": {"300 K": [0.054, 0.53, 5.1, 40], "600 K": [0.051, 0.51, 4.9, 40], "900 K": [0.048, 0.48, 4.6, 39]}, "conductivity_over_relaxation_time_by_axis_1e18_per_ohm_m_s": {"a": {"300 K": [0.053, 0.53, 5.1, 40], "600 K": [0.05, 0.5, 4.9, 40], "900 K": [0.047, 0.47, 4.6, 39]}, "c": {"300 K": [0.055, 0.55, 5.2, 40], "600 K": [0.052, 0.51, 5.0, 40], "900 K": [0.048, 0.48, 4.7, 39]}}, "undoped_seebeck_coefficient_microvolt_per_K": {"900 K": -512}, "undoped_seebeck_coefficient_with_scattering_by_density_of_states_microvolt_per_K": {"900 K": -797}, "undoped_seebeck_coefficient_by_axis_microvolt_per_K": {"a": {"900 K": -517}, "c": {"900 K": -504}}, "undoped_conductivity_over_relaxation_time_1e18_per_ohm_m_s": {"900 K": 0.00057}, "undoped_conductivity_over_relaxation_time_by_axis_1e18_per_ohm_m_s": {"a": {"900 K": 0.00057}, "c": {"900 K": 0.00057}}, "undoped_carriers_of_each_sign_per_cm3": {"900 K": 2200000000000000.0}, "fermi_level_below_the_valence_band_top_eV": {"300 K": [-0.07, 0.0, 0.1, 0.39], "600 K": [-0.2, -0.08, 0.07, 0.38], "900 K": [-0.35, -0.17, 0.03, 0.36]}, "conductivity_mass_in_electron_masses": {"300 K": [0.53, 0.53, 0.55, 0.7], "600 K": [0.56, 0.56, 0.58, 0.71], "900 K": [0.59, 0.59, 0.61, 0.72]}, "seebeck_mass_in_electron_masses": {"300 K": [0.79, 0.79, 0.82, 0.97], "600 K": [0.82, 0.83, 0.84, 1.0], "900 K": [0.86, 0.86, 0.88, 1.0]}, "highest_power_factor_over_relaxation_time_1e10_W_per_m_K2_s": {"300 K": 5.7, "600 K": 16, "900 K": 31}, "doping_at_that_power_factor_per_cm3": {"300 K": 6e+19, "600 K": 2e+20, "900 K": 5e+20}, "seebeck_coefficient_at_that_power_factor_microvolt_per_K": {"300 K": 134, "600 K": 129, "900 K": 122}, "gap_of_these_bands_eV": 1.43}, "ground_state": {"method": "r²SCAN+rVV10", "program": "dft", "energy_above_hull_meV_per_atom": 4, "magnetic_order": "none"}, "notes_on_the_results": {"notes": ["The bands are r²SCAN's, corrected by a fit to HSE06's own levels at 35 k-points. Near the edges the fit misses a point that is left out of it by about 1 meV, on average.", "The bands have a gap of 1.43 eV, against a gap of 1.07 eV in r²SCAN with spin–orbit coupling.", "Within 0.3 eV of their top, the valence bands have maxima at Γ (one valley, shared by 2 bands).", "The undoped values hang on the gap, and the coefficient above all on the assumption that electrons and holes have the same relaxation time. At 900 K they hold only for a perfect crystal, since a real one's defects can outnumber so few carriers. At 900 K the coefficient can be tens of μV/K off, since the sums count no state over 18 kT from the Fermi level. At 300 and 600 K the gap is too wide for the sums to give them."], "on_the_method": {"known_error": "In our only tests with gaps over 1 eV in r²SCAN, on three oxides and TiCoSb, whose gaps reach 2.2 eV, it fell short of all 14 measured coefficients, typically by a third."}}, "run_times": {"this_property": ["r²SCAN single point, 2 runs (8 atoms): 5 s (32 k-points) and 12 s (147 k-points) on 4 vCPUs (Intel Xeon).", "r²SCAN single point with band energies, 2 runs (8 atoms, 32 k-points): 6 s (bands at 3 k-points) and 19 s (bands at 39 k-points) on 4 vCPUs.", "r²SCAN+SOC single point with band energies, 4 runs (8 atoms, 32 k-points): from 17 s (bands at 17 k-points) to 30 s (bands at 70 k-points) on 16 vCPUs (AMD EPYC), summing to 93 s.", "r²SCAN+SOC single point with band energies (8 atoms, 32 k-points, bands at 5 k-points): 19 s on 4 vCPUs (AMD EPYC).", "Gaussian-process model of a hybrid's correction to the bands, 3 runs: 1 to 2 s each on 4 vCPUs (AMD EPYC), summing to 4 s.", "HSE06+SOC single point with band energies, 2 runs (8 atoms, 16 k-points, light settings): 3.3 min (bands at 18 k-points) and 3.5 min (bands at 12 k-points) on 16 vCPUs (AMD EPYC).", "BoltzTraP2, band interpolation and Boltzmann transport (8 atoms, 10 bands, 126 irreducible k-points): 9 s on 4 vCPUs (AMD EPYC).", "BoltzTraP2, band interpolation and search for valleys (8 atoms, 10 bands, 126 irreducible k-points): 11 s on 4 vCPUs (AMD EPYC).", "Together these used 2.3 vCPU-hours."]}}